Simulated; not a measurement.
{"formula": "BaAg2AuBr8", "space_group": "P-1", "property": "Bader charges", "method": {"name": "r²SCAN+rVV10, with Bader's analysis of the density", "program": "our DFT code", "known_error": "In our tests on over 100 crystals, our DFT code's and VASP's mean charges of an element differed by 0.01 e in the median, and by about 0.3 e at most, in perchlorates, where our DFT code's match a calculation with all the electrons."}, "notes": ["Sites are numbered by element in the order of the structure's list, and are given only where an element's atoms differ by 0.05 e or more.", "A Bader charge is not an oxidation state: in a salt it's usually smaller, and in an alloy it also counts how the atoms share the space.", "Our own script averages the atoms' charges, and gives any maximum of the density on a bond between two like atoms of a non-metal or metalloid to those atoms.", "Electrons between the atoms, as in an electride, count as an atom's unless the density has a maximum there.", "The values leave out spin–orbit coupling."], "caution": "The crystal's structure or ground state is in some doubt; see the notes after the results.", "structure": {"cell": {"a": 5.428, "b": 8.874, "c": 8.725, "alpha": 109.37, "beta": 110.06, "gamma": 88.21}, "sites": [["Ag", "2i", 0.2988, 0.6557, 0.5589], ["Ba", "1a", 0, 0, 0], ["Au", "1c", 0, 0.5, 0], ["Br", "2i", 0.1921, 0.3392, 0.4293], ["Br", "2i", 0.2141, 0.745, 0.2422], ["Br", "2i", 0.3857, 0.3513, 0.078], ["Br", "2i", 0.3588, 0.958, 0.7459]], "relaxed_in": "r²SCAN+rVV10", "starting_structure": "a calculated one from the Alexandria database"}, "values": {"mean_charges_e": {"Ag": 0.6, "Ba": 1.61, "Au": 0.52, "Br": -0.42}, "charges_of_unlike_sites_e": {"Br1": -0.44, "Br2": -0.32, "Br3": -0.34, "Br4": -0.57}, "mean_basin_volumes_Å3": {"Ag": 19.0, "Ba": 28.7, "Au": 23.9, "Br": 34.3}}, "ground_state": {"method": "r²SCAN+rVV10", "program": "our DFT code", "energy_above_hull_meV_per_atom": 58, "magnetic_order": "none"}, "notes_on_the_results": {"notes": ["The remaining notes are on the crystal's structure and ground state.", "The crystal's relaxation moved far from the starting structure.", "The ground state's Fermi level lies about 0.3 eV below a gap of about 0.3 eV, with 1 hole between them for every 12 atoms.", "In our runs, under 1% of the halogen-rich crystals that began from a measured structure were metals without moments. So the real crystal may distort, split its valences or take moments, and have a gap, though HSE06 seldom opened one in such a metal's own structure."]}, "run_times": {"this_property": ["Our DFT code, r²SCAN+rVV10 single point with Bader charges (12 atoms, 270 k-points): 25 s on 16 vCPUs (AMD EPYC)."]}}